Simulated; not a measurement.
{"formula": "Ni8AlAs2", "space_group": "Immm", "property": "orbital make-up of the electronic states", "method": {"name": "r²SCAN, with Löwdin's projections of the states", "program": "our DFT code", "known_error": "In our tests on 61 crystals, our DFT code and VASP agreed within 0.05 eV on a centre and 1 point on a share nine times in ten, but another choice of orbitals often changes a share by 10 to 60% of itself, and typically moves a centre by 0.1 eV, or by 0.3 for an early metal's d and 0.7 for a metal's p."}, "notes": ["Our DFT code projects the states on free atoms' orbitals, made orthogonal by Löwdin's method, and our own script averages over energy, so counts and shares are approximate.", "A shell's centre is the mean energy of the middle 80% of its filled states, over all its element's atoms, and its marks are the means around their 10% and 90% points. Its count includes its share of the bonds, so a formally empty shell has one too.", "Energies are from the Fermi level, and states are counted down to −12 eV, or −17 for Al 3p, As 4s and As 4p. A shell may have gaps between its marks, so its centre is a mean and needn't be a level. Weight in a distant band can pull a mark far out, and the centre too.", "Densities of states are of both spins, and are converged to about 5%, except beside narrow peaks and in dips. Those at the Fermi level are averaged over about 0.1 eV, so beside a steep edge they take in its tail.", "The rest of the states lies in shells that aren't named, such as most elements' outer s, or in no orbital, as between the atoms. Most metals' empty p shells aren't projected on, so their neighbours' counts and shares take in part of that weight."], "values": {"filled_shells": {"Ni 3d": {"electrons_per_atom": 8.9, "centre_eV": -2.07, "lower_mark_eV": -4.0, "upper_mark_eV": -0.7}, "Al 3p": {"electrons_per_atom": 2.5, "centre_eV": -4.17, "lower_mark_eV": -7.3, "upper_mark_eV": -1.9}, "As 4s": {"electrons_per_atom": 1.6, "centre_eV": -12.91, "lower_mark_eV": -13.9, "upper_mark_eV": -7.2}, "As 4p": {"electrons_per_atom": 3.8, "centre_eV": -5.59, "lower_mark_eV": -7.5, "upper_mark_eV": -2.2}}, "states_at_the_fermi_level_per_eV_per_atom": 0.48, "mean_states_per_eV_per_atom_in_ranges_from_the_fermi_level": {"−1.5 to 0 eV": 1.64, "−0.3 to 0 eV": 0.5, "0 to 0.3 eV": 0.55, "0 to 1.5 eV": 0.43}, "shares_at_the_fermi_level_percent": {"Ni 3d": 76, "As 4p": 10, "Al 3p": 4, "As 4s": 1, "the rest": 8}, "states_at_the_fermi_level_per_eV_per_atom_of_its_element": {"Ni 3d": 0.5, "Al 3p": 0.21, "As 4s": 0.039, "As 4p": 0.27}}, "structure": {"cell": {"a": 3.597, "b": 6.499, "c": 10.93}, "sites": [["Ni", "4g", 0, 0.2855, 0], ["Ni", "4i", 0, 0, 0.1514], ["Ni", "8l", 0, 0.2337, 0.3342], ["Al", "2b", 0, 0.5, 0.5], ["As", "4j", 0.5, 0, 0.3254]], "relaxed_in": "r²SCAN", "starting_structure": "a calculated one from the Alexandria database"}, "ground_state": {"method": "r²SCAN", "program": "our DFT code", "energy_above_hull_meV_per_atom": 39, "magnetic_order": "none"}, "notes_on_the_results": {"notes": ["Within 1.5 eV of the Fermi level the density of states, per eV and atom and averaged over about 0.1 eV, is highest (3.18) at −1.15 eV. It stays above half of that from −2.23 to −0.93 eV, which reaches beyond those 1.5 eV. Within 1.5 eV of the Fermi level it is lowest (0.30) at +1.30 eV."]}, "run_times": {"this_property": ["Our DFT code, r²SCAN single point with density of states (11 atoms, 10×10×10 k-mesh, 19×19×19 k-mesh for the density of states): 71 s on 16 vCPUs (AMD EPYC)."]}}